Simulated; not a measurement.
{"formula": "MgZrTi", "space_group": "Cmcm", "property": "orbital make-up of the electronic states", "method": {"name": "r²SCAN, with Löwdin's projections of the states", "program": "our DFT code", "known_error": "In our tests on 61 crystals, our DFT code and VASP agreed within 0.05 eV on a centre and 1 point on a share nine times in ten, but another choice of orbitals often changes a share by 10 to 60% of itself, and typically moves a centre by 0.1 eV, or by 0.3 for an early metal's d and 0.7 for a metal's p."}, "notes": ["Our DFT code projects the states on free atoms' orbitals, made orthogonal by Löwdin's method, and our own script averages over energy, so counts and shares are approximate.", "A shell's centre is the mean energy of the middle 80% of its filled states, over all its element's atoms, and its marks are the means around their 10% and 90% points. Its count includes its share of the bonds, so a formally empty shell has one too.", "Energies are from the Fermi level, and states are counted down to −17 eV. A shell may have gaps between its marks, so its centre is a mean and needn't be a level. Weight in a distant band can pull a mark far out, and the centre too.", "Densities of states are of both spins, and are converged to about 5%, except beside narrow peaks and in dips. Those at the Fermi level are averaged over about 0.1 eV, so beside a steep edge they take in its tail.", "The rest of the states lies in shells that aren't named, such as most elements' outer s, or in no orbital, as between the atoms. Most metals' empty p shells aren't projected on, so their neighbours' counts and shares take in part of that weight."], "caution": "The crystal's structure or ground state is in some doubt; see the notes after the results.", "values": {"filled_shells": {"Zr 4d": {"electrons_per_atom": 3.4, "centre_eV": -1.47, "lower_mark_eV": -2.7, "upper_mark_eV": -0.5}, "Ti 3d": {"electrons_per_atom": 2.9, "centre_eV": -1.19, "lower_mark_eV": -2.3, "upper_mark_eV": -0.4}}, "states_at_the_fermi_level_per_eV_per_atom": 0.64, "mean_states_per_eV_per_atom_in_ranges_from_the_fermi_level": {"−1.5 to 0 eV": 1.06, "−0.3 to 0 eV": 0.54, "0 to 0.3 eV": 0.75, "0 to 1.5 eV": 1.05}, "shares_at_the_fermi_level_percent": {"Ti 3d": 39, "Zr 4d": 35, "the rest": 25}, "states_at_the_fermi_level_per_eV_per_atom_of_its_element": {"Zr 4d": 0.68, "Ti 3d": 0.75}}, "structure": {"cell": {"a": 4.137, "b": 14.465, "c": 4.25}, "sites": [["Mg", "4c", 0, 0.2492, 0.25], ["Zr", "4c", 0, 0.9241, 0.25], ["Ti", "4c", 0, 0.5715, 0.25]], "relaxed_in": "r²SCAN", "starting_structure": "a calculated one from the Alexandria database"}, "ground_state": {"method": "r²SCAN", "program": "our DFT code", "energy_above_hull_meV_per_atom": 53, "magnetic_order": "antiferromagnetic"}, "notes_on_the_results": {"notes": ["Within 1.5 eV of the Fermi level the density of states, per eV and atom and averaged over about 0.1 eV, is highest (1.53) at the upper end of that range. Within 1.5 eV of the Fermi level it is lowest (0.47) at −0.10 eV.", "The remaining notes are on the crystal's structure and ground state.", "Only some starts reach its moments, and DFT often gives such a metal moments that the real one lacks, so this one's may not be real."]}, "run_times": {"this_property": ["Our DFT code, r²SCAN single point with density of states (12 atoms, 225 k-points, 1,296-point k-mesh for the density of states, spin-polarised): 2.4 min on 16 vCPUs (Intel Xeon)."]}}